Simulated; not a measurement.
{"step": "H in the O vacancy → the vacancy + H on a nearby anion, in a cell of charge +1", "site": "a vacancy of O", "place": "1.7 Å into the amorphous Al₂O₃ from interface 1, SnO(001) under amorphous Al₂O₃", "stack": "amorphous Al₂O₃ on SnO(001)", "series": ["the reactions of one O vacancy (at O174, a vacancy of O) in a stack of amorphous Al₂O₃ on SnO(001), by the reagent", "the step H in the O vacancy → the vacancy + H on a nearby anion, in a cell of charge +1, at the O vacancy of amorphous Al₂O₃ in a stack of amorphous Al₂O₃ on SnO(001), by its depth at interface 1, SnO(001) under amorphous Al₂O₃"], "model": "The clean cell has 221 atoms and is 10.7 × 10.7 Å in the plane. It repeats 15 Å of SnO and 13 Å of amorphous Al₂O₃, with no vacuum. The periodic stack has 15 Å of SnO(001), at its own lattice, and 13 Å of amorphous Al₂O₃, with two abrupt interfaces and no hydrogen. The glass was melted and quenched between the crystal's faces, with springs to keep the crystal whole, on the learned potential NEP89, and then annealed on the learned potential PET-MAD, while a restraint kept the layers from polarising along the normal. This one was chosen from 8 that r²SCAN+rVV10 relaxed, by their energies, gaps, built-in fields and odd coordinations. r²SCAN+rVV10 aged it by keeping whichever of 350 local disturbances lowered it, and relaxed its atoms and its period. Every Sn keeps its four O neighbours, and the outer ones' lone pairs face the glass. Three of those bond to Al, at 2.65 to 2.96 Å, and no other bond crosses. The disorder of so small a cell leaves a built-in field of about 0.2 V/nm in the SnO, in r²SCAN+rVV10. It is one model of many possible local structures.", "method": "Plane-wave PAW DFT in our DFT code, with waves that fade out about a cutoff of 510 eV and end at 561, the one k-point (¼, ¼, ¼) and 0.01 eV of Gaussian smearing. A model of springs sketched routes for this step, with its possible partners and the sides from which they meet. A learned potential followed those, and proposed 4 routes. The meta-GGA r²SCAN took a single point at each one's top, and relaxed the ends of each, with all atoms free in a fixed lattice. It ran a climbing-image nudged elastic band of five inner images on 2 of them, and the one with about the lowest top is given, with a preference for the named bonds and for low ends. The screened hybrid HSE06 then relaxed that route's ends and band again. The values in the double range-separated hybrid HISS are single points on HSE06's structures. In this stack r²SCAN has rVV10 and HSE06 has D3(BJ), and the others have no dispersion. A charge's periodic images are removed by this study's own solution of Komsa and Pasquarello's model for layered dielectrics. A band edge is the bulk's in the same functional, lined up by the potential in its layer. Every functional's start, top and end were solved with a search for lower electronic states. This is one step at one site of one model, and another mechanism can be lower. The energies have no vibrations, tunnelling or temperature.", "known_errors": "Against 10 measured activation energies of H₂'s reaction with dangling bonds and of the H's loss, with zero-point terms, HSE06 was 0.35 eV off on average (16% of their size). That missed our marks, but beat predicting no change between like cases. The others' mean misses were: HISS 0.36 eV (17%), r²SCAN 0.39 eV (18%). At the Si and Ge of a channel, its barriers counted from H₂ in the gas were on average 0.33 eV too low (21%), and its energies to free an H atom 0.48 eV too high (18%). Some of the measured barriers count from H₂ dissolved in the oxide, which could move that first error by 0.1 eV (6%) either way. Those are all in Si, SiGe, SiC or SiO₂, and no other material's, passivant's or step's energy was checked. In 162 cases drawn at random, a wider search from another seed found a top over 0.1 eV lower in r²SCAN for 11, by up to 1.05 eV (65% of its barrier). In 124 cases, VASP's r²SCAN barrier on the same structures differed by 0.01 eV on average (0.9%).", "notes": ["In r²SCAN another route's end, with the products placed otherwise, lies 0.84 eV under this one's, so the barrier from there is that much higher."], "conventions": "The reaction energy is the end's less the start's. Each is this route's own local minimum, with the reactants or the products side by side, and their lowest form can lie well under it. Atoms keep their numbers in the clean stack, but for added ones and the site's own H, which follow those, and z runs across the layers. Each near atom is given in one periodic image, so a bond may cross the cell's edge. An IAO charge is an atom's charge in our DFT code's intrinsic atomic orbitals. This thin cell's gap is wider than the bulk's, so it can hold a carrier on atoms that it would leave in a thick layer.", "bonds_in_HSE06": {"broken": ["Al130–H222", "Al134–O219", "Al134–H222"], "formed": ["O219–H222"]}, "barrier_eV": {"HSE06": 2.22, "HISS": 2.47, "r²SCAN": 2.22}, "reverse_barrier_eV": {"HSE06": 0.51, "HISS": 0.58, "r²SCAN": 0.37}, "reaction_energy_eV": {"HSE06": 1.71, "HISS": 1.89, "r²SCAN": 1.85}, "agreement_of_the_functionals": {"spread_of_the_barrier": "0.25 eV, or 11% of HSE06's barrier", "all_give_the_reaction_energy_one_sign": true}, "paths": {"HSE06": {"distance_along_it_angstrom": [0.0, 0.51, 1.08, 1.72, 2.3, 2.84, 3.31], "uncorrected_energy_eV": [0.0, 0.02, 0.49, 1.32, 2.22, 1.76, 1.71], "lengths_angstrom": {"Al130–H222": [1.8, 1.8, 1.79, 1.89, 2.15, 2.42, 2.44], "Al134–O219": [1.88, 1.88, 2.31, 2.65, 2.65, 2.79, 2.88], "Al134–H222": [1.7, 1.69, 1.65, 1.67, 1.85, 2.2, 2.38], "O219–H222": [2.69, 2.66, 2.43, 1.98, 1.33, 0.99, 0.98]}}, "r²SCAN": {"distance_along_it_angstrom": [0.0, 0.59, 1.16, 1.84, 2.43, 2.94, 3.35], "uncorrected_energy_eV": [0.0, 0.02, 0.47, 1.37, 2.22, 1.88, 1.84], "lengths_angstrom": {"Al130–H222": [1.79, 1.78, 1.78, 1.88, 2.15, 2.39, 2.43], "Al134–O219": [1.88, 1.88, 2.27, 2.67, 2.66, 2.81, 2.89], "Al134–H222": [1.71, 1.7, 1.66, 1.67, 1.85, 2.19, 2.37], "O219–H222": [2.7, 2.67, 2.43, 1.98, 1.32, 1.0, 0.98]}}}, "hydrogen's_vibrations_in_r²SCAN": {"moving_atoms_with_all_others_held": ["H222"], "harmonic_modes_per_cm": {"start": [692, 1150, 1530], "top": ["1225i", 1037, 1372], "end": [600, 1023, 3217]}, "zero_point_energy_to_add_eV": {"barrier": {"H": -0.06, "D": -0.042}, "reverse_barrier": {"H": -0.151, "D": -0.107}, "reaction_energy": {"H": 0.091, "D": 0.064}}}, "rates": {"about": "Estimates as (kT/h) exp(−barrier/kT), with any zero-point term above, and with no entropy or tunnelling. They are for atoms that already lie as at that end, so the supply of a reactant isn't in them. A barrier under 0.15 eV has none, nor has a path with no top between its ends, or an end that is held or that lies over a dip. The isotope ratio is from the harmonic partition functions of the modes above. An error of 0.1 eV is a factor of 18 at 125 °C, and of 6 at 400 °C.", "forward at 125 °C": {"log10_per_second": {"HSE06": -14.4, "HISS": -17.6, "r²SCAN": -14.4}, "spread_in_decades": 3.2, "rate_over_that_with_D_for_every_moving_H": 1.8}, "forward at 400 °C": {"log10_per_second": {"HSE06": -3.0, "HISS": -4.9, "r²SCAN": -3.0}, "spread_in_decades": 1.9, "rate_over_that_with_D_for_every_moving_H": 1.6}, "reverse at 125 °C": {"log10_per_second": {"HSE06": 8.4, "HISS": 7.5, "r²SCAN": 10.1}, "spread_in_decades": 2.6, "rate_over_that_with_D_for_every_moving_H": 4.0}, "reverse at 400 °C": {"log10_per_second": {"HSE06": 10.5, "HISS": 9.9, "r²SCAN": 11.5}, "spread_in_decades": 1.6, "rate_over_that_with_D_for_every_moving_H": 2.4}}, "electrons_in_HSE06": {"gap of SnO, eV": 0.24, "start": {"iao_charges": {"H222": -0.23, "Al134": 1.06, "Al130": 1.31, "O219": -0.91}}, "top": {"iao_charges": {"H222": 0.14, "Al134": 0.66, "Al130": 1.16, "O219": -0.85}, "localised orbitals over the valence edge of SnO": [{"eV": -1.87, "spin": "both", "filling": 1.0, "largest_shares": {"H222": 0.12, "O219": 0.09, "Al134": 0.08, "Sn47": 0.05}}, {"eV": 1.96, "spin": "both", "filling": 0.0, "largest_shares": {"Al134": 0.14, "Sn47": 0.09, "H222": 0.06, "O81": 0.05}}]}, "end": {"iao_charges": {"H222": 0.36, "Al134": 0.53, "Al130": 1.04, "O219": -0.76}, "localised orbitals over the valence edge of SnO": [{"eV": -1.48, "spin": "both", "filling": 1.0, "largest_shares": {"Al134": 0.24, "Al130": 0.15, "Sn47": 0.08, "H222": 0.07}}]}}, "ends_in_HSE06": {"start": [{"atom": "H222", "bonds_angstrom": {"Al134": 1.7, "Al130": 1.798}, "bond_angles_degrees": [120.9]}, {"atom": "Al134", "bonds_angstrom": {"H222": 1.7, "O199": 1.793, "O217": 1.808, "O219": 1.879, "Sn47": 2.927}}, {"atom": "Al130", "bonds_angstrom": {"O209": 1.7, "O196": 1.724, "H222": 1.798, "O203": 1.836}, "bond_angles_degrees": [94.6, 103.0, 108.1, 110.5, 112.7, 127.9]}, {"atom": "O219", "bonds_angstrom": {"Al143": 1.804, "Al135": 1.813, "Al134": 1.879}, "bond_angles_degrees": [90.0, 124.3, 130.5]}], "end": [{"atom": "H222", "bonds_angstrom": {"O219": 0.975}}, {"atom": "Al134", "bonds_angstrom": {"O199": 1.828, "O217": 1.851, "Sn47": 2.74}, "bond_angles_degrees": [82.7, 86.5, 90.1]}, {"atom": "Al130", "bonds_angstrom": {"O209": 1.725, "O196": 1.747, "O203": 1.924}, "bond_angles_degrees": [97.1, 102.4, 123.9]}, {"atom": "O219", "bonds_angstrom": {"H222": 0.975, "Al143": 1.821, "Al135": 1.852}, "bond_angles_degrees": [108.8, 112.7, 132.2]}]}, "near_atoms_in_HSE06_angstrom": {"start": {"H222": [1.21, -0.46, -0.77], "O219": [-1.0, 0.73, 0.21], "Al134": [-0.04, 0.51, -1.39], "Al130": [0.85, -2.07, -0.05], "O196": [-0.8, -2.08, -0.55], "Al143": [-2.54, 0.44, -0.68], "O217": [-1.66, 0.59, -2.19], "Al135": [-0.8, 1.95, 1.54], "O205": [0.61, 1.03, 2.3], "O199": [0.16, 2.26, -1.73], "O203": [0.97, -2.08, 1.78], "Al98": [0.8, -0.67, 2.93], "O178": [0.41, 3.18, 0.85], "Al104": [-2.38, -2.39, 0.07], "Al124": [-1.68, 2.58, -1.92], "O206": [-3.46, -0.96, -0.2], "O209": [2.08, -3.15, -0.52], "O166": [-3.11, 2.11, -0.86], "Al136": [0.56, 3.73, -0.86], "O221": [-2.57, 2.22, 1.77], "O163": [-0.72, -0.93, 3.7], "O200": [4.37, 0.05, -0.05], "Sn47": [0.61, 0.41, -4.24], "Al138": [-3.69, 2.9, 0.6]}, "top, those over 0.1 Å from the start": {"H222": [0.0, 0.0, 0.0], "O219": [-1.08, 0.57, 0.52], "Al134": [0.25, 0.48, -1.76], "Al130": [0.77, -2.01, -0.06], "O196": [-0.86, -2.31, -0.52], "Al143": [-2.43, 0.35, -0.61], "O217": [-1.52, 0.57, -2.11], "Al135": [-0.85, 1.96, 1.65], "O205": [0.58, 1.08, 2.43], "Al104": [-2.44, -2.46, 0.09], "O166": [-3.03, 2.02, -0.8], "Sn47": [0.67, 0.45, -4.43]}, "end, those over 0.1 Å from the start": {"H222": [-0.5, -0.01, 0.48], "O219": [-1.28, 0.55, 0.66], "Al134": [0.34, 0.37, -1.71], "Al130": [0.84, -1.95, -0.15], "O196": [-0.87, -2.2, -0.44], "Al143": [-2.51, 0.29, -0.66], "O217": [-1.47, 0.52, -2.05], "Al135": [-0.88, 2.01, 1.72], "O199": [0.24, 2.19, -1.65], "O178": [0.33, 3.16, 0.91], "Al104": [-2.45, -2.49, 0.11], "Al124": [-1.58, 2.45, -1.85], "O206": [-3.52, -1.05, -0.25], "O166": [-3.04, 1.99, -0.81], "O221": [-2.64, 2.32, 1.84], "Sn47": [0.68, 0.48, -4.43]}}, "other_routes_in_r²SCAN": ["Its top lies 0.13 eV over the given one's."], "run_times": ["r²SCAN relaxation in our DFT code (221 atoms): 80 s on 16 vCPUs (AMD EPYC).", "r²SCAN single point with a search for lower states in our DFT code, 4 runs (221 atoms): 106 to 386 s each on 16 vCPUs (AMD EPYC, Intel Xeon, Intel Xeon Platinum 8375C).", "sketches of the reaction's routes from a model of springs: 5 s on 2 vCPUs (Intel Xeon).", "searches for saddles and their ends with a learned potential, and not DFT (221 atoms): 51 s on one shared H100.", "r²SCAN single point in our DFT code, 4 runs (221 atoms): 89 to 122 s each on 16 vCPUs (Intel Xeon).", "r²SCAN relaxation of a reaction's end in our DFT code, 8 runs (221 atoms): 91 to 637 s each on 16 vCPUs (AMD EPYC, Intel Xeon, Intel Xeon 6975P-C).", "r²SCAN elastic band in our DFT code, 2 runs (221 atoms): 1,186 to 1,378 s each on 16 vCPUs (Intel Xeon).", "HSE06 relaxation in our DFT code (221 atoms): 338 s on 16 vCPUs (AMD EPYC).", "HSE06 single point with a search for lower states in our DFT code (221 atoms): 36 s on one H200.", "HSE06 relaxation of a reaction's end in our DFT code, 2 runs (221 atoms): 375 to 658 s each on 16 vCPUs (Intel Xeon).", "HSE06 elastic band in our DFT code (221 atoms): 2,899 s on 32 vCPUs (Intel Xeon).", "HSE06 single point with a search for lower states in our DFT code, 3 runs (221 atoms): 652 to 708 s each on 32 vCPUs (AMD EPYC).", "HISS single point with a search for lower states in our DFT code, 3 runs (221 atoms): 594 to 1,696 s each on 32 vCPUs (AMD EPYC, Intel Xeon).", "HISS single point with a search for lower states in our DFT code (221 atoms): 60 s on one H200.", "r²SCAN displacements of hydrogen in our DFT code, 3 runs (221 atoms): 180 to 345 s each on 16 vCPUs (AMD EPYC, Intel Xeon, Intel Xeon Platinum 8488C)."]}